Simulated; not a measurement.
{"film": "amorphous In–Ga–Zn oxide (In:Ga:Zn = 5:1:6)", "defect": "one H in an oxygen vacancy", "method": "Plane-wave PAW DFT in VASP 6.6.1, with the potentials In_d, Ga_d_GW, Zn, O and H, at 450 eV, in a periodic amorphous cell of about 72 metal atoms, made self-consistent at the one k-point (¼, ¼, ¼). Each run begins with a rough one in PBEsol, which in a charged cell gives a BRMIX warning, as it starts from neutral atoms. Every run is a single point at a structure that r²SCAN relaxed in our DFT code, in a cell that a learned potential had quenched. A defect's structure is a minimum from a search about one site. It needn't be the lowest there, nor its charge the stable one. The cell has one defect for about 100 O, and a uniform background cancels any charge. Its O are matched to the perfect film's by the least movement, which also names any vacant site, and a distance from the defect is from the nearest of that site and its H. r²SCAN and LAK are meta-GGAs, and HSE06 is a screened hybrid. A shift is a core electron's binding energy, as XPS sees it, less its element's mean in the perfect cell. An initial-state shift has no hole, and is that of the depth of r²SCAN's 1s level, for the metals too. A shift with the hole comes from the cost in total energy of taking an electron from one atom's O 1s, In 3d, Ga 2p or Zn 2p shell and out of the cell, while the valence electrons relax, without spin, and the atoms and the other core electrons are held. That cost less the 1s level's depth is set against its mean over eight O, or two atoms of that metal, drawn at random from the perfect cell, and the difference is added to the initial-state shift. A defect's cell is aligned with the perfect one on the levels of the half of the atoms that lie furthest from the defect. The atoms described are any hydroxyl's O, the nearest metal to any H on metal and, where electrons are trapped, the nearby metal or pair of metals whose spheres gain most s electrons in r²SCAN. Beside an H, those must also match the metals that hold the electrons in our DFT code. If that leaves no O or no metal, the most changed one is added, which is that within 4 Å whose 1s level the defect moves most, up or down. In, Ga and Zn count as bonded to O within 2.65, 2.35 and 2.5 Å, and to H within 2.45, 2.2 and 2.25, and H to O within 1.3.", "film's_making": "The film is modelled by 7 cubic, periodic and stoichiometric cells of 162 atoms, with no surface and no hydrogen of their own. A learned potential cooled each from a melt, at 10 K/ps from 1,900 to 700 K, at no pressure. 1 more of this film's cells was dropped for beginning to crystallise. r²SCAN relaxed the cells to zero pressure, though a cube keeps a shear stress of about 1 GPa, and aged them: it put a vacancy (neutral, and +2) or a proton at each O, or a hydride beside each metal atom, relaxed, undid that and relaxed again, and kept any form that was over 0.04 eV lower with no O–O or metal–metal bond. A wider search can still find lower ones. A sputtered or ALD film isn't made so, and its structure may differ.", "known_errors": "An initial-state shift can have the wrong sign beside a defect: in our first 450 or so defects, r²SCAN's hole added 0.4 to 1.0 eV at a hydroxyl, and took 0.3 to 1.0 eV from a metal with trapped electrons, 0.2 ± 0.1 from a hydride's metal and 0.1 ± 0.2 from an O beside a vacancy. Beside a charged defect that was alone, with no free carriers, the shifts would be roughly 0.2 eV higher for each positive charge and lower for each negative one, which can be 100% of them, and that isn't added. The few drawn atoms leave the zero of the shifts with a hole unsure by about 0.04 eV, or 8% of a shift of 0.5 eV. In five defects' cells, a cutoff of 600 eV or four k-points moved r²SCAN's shifts by at most 0.01 eV, or 2% of their mean size. Between gases, such shifts were within about 5% of those of PySCF with all electrons, though each metal had only two or three gases. No larger cell was tried, and no second code has repeated a film.", "lab_check": "Against hydroxyls' measured O 1s shifts in eight crystalline hydroxides and oxyhydroxides, r²SCAN's were 14% (0.16 eV) off on average, mostly too small, which passes our bar of 25%. LAK's and HSE06's were 12% off. In amorphous InGaZnO₄, ZnGa₂O₄ and ZnAl₂O₄, seven separations of O 1s from a metal's line, less the same in that metal's own oxide, were 92% (0.23 eV) off in r²SCAN, which misses that bar, though the sources themselves scatter by 0.1 to 0.3 eV. The shifts of metal–metal bonds in GaSe and InSe had the right sign and were 33% too small, but are too few for a test. No shift at a vacancy or a hydride was checked.", "series": "XPS shifts: single H atoms in oxygen vacancies in amorphous In–Ga–Zn oxide (In:Ga:Zn = 5:1:6)", "cell": {"name": "cell 3, site 73, from a later search", "atoms_with_no_defect": "In30 Ga6 Zn36 O90", "side_Å": 12.78, "film's_density_g/cm³": 6.14}, "charge": "−1", "hydrogen_is": "H on metal", "metals_about_the_vacant_site_in_the_perfect_film": "InGaZn", "atoms_within_4_Å_of_the_defect_or_described_below,_by_their_numbers_in_this_cell,_xyz_in_Å": "the vacant site: 1.98 -0.38 0.37; H 161: 0.00 0.00 0.00; Zn 60: 2.11 0.84 1.33; Ga 33: 3.43 -1.13 0.86; In 22: 0.97 0.10 -1.59; In 26: -1.45 -0.94 1.12; O 154: 1.74 -1.87 -1.58; O 99: -2.10 -0.88 -1.02; O 111: 1.46 2.03 -0.65; O 149: -0.25 -2.67 0.72; O 94: 2.87 -2.97 1.06; O 74: -2.66 0.82 1.06; O 126: 3.71 1.95 1.43; O 101: 4.90 -1.14 -0.35; O 125: 0.83 1.39 2.67; Zn 52: 0.10 -2.92 -1.19; O 104: 2.90 0.48 -2.53; Zn 57: 1.20 -3.23 1.97; O 147: -0.29 0.27 -3.35; O 153: 4.71 -0.83 2.35; In 3: 3.47 2.26 -1.25; O 77: -1.29 -0.25 3.19; In 29: -3.20 0.99 -0.99; O 127: -1.71 2.62 -1.57; In 20: -1.67 1.86 2.52; In 11: -0.03 3.48 -0.75; Zn 71: -1.85 -0.89 -3.01; Zn 55: 2.65 -3.79 -0.77; O 107: -0.76 3.46 1.38; In 13: 3.24 -1.58 -3.16", "about_this_form": ["In r²SCAN this form's highest filled level lies over the conduction edge or within 0.3 eV of it, so in a larger cell the band may take its electrons.", "The perfect film here is a lower form of the cell, to which the search for this defect led, though the drawn atoms are the first form's.", "Its H is bonded as at charge +1, and metals nearby trap the two further electrons. Except in Ga-rich films with no In, such forms nearly always lie over their site's form at +1 in HSE06, even with the Fermi level at the conduction edge."], "atoms": [{"line": "O 1s of atom 101", "is": "the most changed O within 4 Å", "neighbours_(and_how_many_O_each_metal_has)": "Ga at 1.91 Å (3 O), In at 2.10 Å (5 O), In at 2.20 Å (5 O)", "from_the_defect_Å": 3.1, "in_the_perfect_film": "Ga at 1.87 Å (4 O), In at 2.11 Å (5 O), In at 2.20 Å (5 O)", "moved_from_there_Å": 0.18, "initial-state_shift_in_r²SCAN_eV": -0.52, "of_which_the_change_from_the_perfect_film_eV": -0.4, "shift_with_the_hole_eV": {"r²SCAN": -0.65, "LAK": -0.64, "HSE06": -0.68}}, {"line": "In 3d of atom 22", "is": "the nearest metal to an H on metal", "neighbours": "O at 2.12, 2.17, 2.18 and 2.20 Å; H at 1.86 Å; nearest metal Zn at 3.17 Å", "from_the_defect_Å": 1.86, "in_the_perfect_film": "O at 2.11, 2.14, 2.19, 2.21 and 2.22 Å; nearest metal Zn at 3.16 Å", "moved_from_there_Å": 0.26, "initial-state_shift_in_r²SCAN_eV": 0.24, "of_which_the_change_from_the_perfect_film_eV": -0.11, "shift_with_the_hole_eV": {"r²SCAN": -0.04, "LAK": -0.04, "HSE06": -0.05}}, {"line": "Ga 2p of atom 33", "is": "a metal with a share of the trapped electrons", "neighbours": "O at 1.91, 1.93 and 1.98 Å; nearest metal Zn at 2.42 Å", "from_the_defect_Å": 1.71, "in_the_perfect_film": "O at 1.83, 1.87, 1.87 and 1.90 Å; nearest metal In at 3.06 Å", "moved_from_there_Å": 0.27, "s_electrons_gained_in_r²SCAN": 0.13, "initial-state_shift_in_r²SCAN_eV": -0.3, "of_which_the_change_from_the_perfect_film_eV": -0.18, "shift_with_the_hole_eV": {"r²SCAN": -0.86, "LAK": -0.91, "HSE06": -0.95}}, {"line": "Zn 2p of atom 60", "is": "a metal with a share of the trapped electrons", "neighbours": "O at 1.93, 1.95 and 2.40 Å; nearest metal Ga at 2.42 Å", "from_the_defect_Å": 1.56, "in_the_perfect_film": "O at 1.89, 1.90, 1.91 and 2.25 Å; nearest metal Ga at 3.11 Å", "moved_from_there_Å": 0.48, "s_electrons_gained_in_r²SCAN": 0.06, "initial-state_shift_in_r²SCAN_eV": 0.46, "of_which_the_change_from_the_perfect_film_eV": 0.5, "shift_with_the_hole_eV": {"r²SCAN": -0.24, "LAK": -0.31, "HSE06": -0.3}}], "other_atoms_within_4_Å": {"columns": "the atom (and its neighbours), its distance from the defect in Å, its initial-state shift in r²SCAN, and the change in that from the perfect film, in eV", "rows": ["In 26 (5 O and 1 H, was 5 O) 2.06 -0.18 -0.22", "O 154 (In2Zn2) 2.47 -0.49 0.00", "O 99 (In3Zn) 2.50 -0.32 -0.29", "O 111 (In3Zn) 2.59 0.39 -0.29", "O 149 (InZn3) 2.78 0.06 -0.17", "O 94 (InGaZn2) 2.82 0.10 -0.13", "O 74 (In3) 2.98 -0.48 -0.21", "O 126 (In2Zn, was In3Zn) 3.10 -0.88 -0.40", "O 125 (In2Zn2) 3.12 -0.04 -0.22", "Zn 52 (4 O) 3.15 0.01 -0.11", "O 104 (In3Zn) 3.17 -0.06 -0.14", "Zn 57 (4 O) 3.36 0.38 -0.06", "O 147 (In2Zn2) 3.37 0.36 -0.03", "O 153 (In2GaZn) 3.40 -0.14 -0.27", "In 3 (5 O, was 6 O) 3.44 -0.20 -0.21", "O 77 (In2Zn2) 3.45 -0.06 -0.12", "In 29 (6 O) 3.49 -0.37 -0.16", "O 127 (In3Zn) 3.50 -0.17 -0.05", "In 20 (6 O) 3.55 0.21 0.07", "In 11 (5 O) 3.56 0.26 -0.09", "Zn 71 (5 O) 3.64 -0.04 -0.02", "Zn 55 (5 O) 3.65 -0.04 0.01", "O 107 (In4) 3.80 0.31 0.04", "In 13 (6 O) 3.94 0.06 -0.26"]}, "initial-state_shifts_in_r²SCAN_of_the_cell's_89_O": {"mean_change_from_the_perfect_film_of_the_15_within_4_Å_eV": -0.18, "greatest_eV": {"here": 0.92, "at_the_same_sites_in_the_perfect_film": 0.92}, "number_over_+0.8_eV": {"here": 2, "at_the_same_sites_in_the_perfect_film": 2}}, "rough_addition_to_the_shifts_beside_the_defect_if_it_were_alone,_with_no_background_or_free_carriers,_as_a_point_charge_in_the_film's_calculated_static_permittivity_eV": -0.19, "mean_seconds_for_one_hole_on_16_vCPUs,_with_the_last_two_starting_from_r²SCAN's_orbitals": {"the start in PBEsol": 220, "r²SCAN": 385, "LAK": 479, "HSE06": 2394}, "run_times": ["r²SCAN ground state, with core levels and field gradients, in VASP, 2 runs (162 atoms): 595 to 657 s each on 16 vCPUs (AMD EPYC, Intel Xeon).", "single points with a core hole in r²SCAN, then LAK, then HSE06, in VASP, 4 runs (162 atoms): 2,519 to 5,117 s each on 16 vCPUs (AMD EPYC, Intel Xeon).", "LAK ground state, with core levels and field gradients, in VASP (162 atoms): 684 s on 16 vCPUs (AMD EPYC).", "HSE06 ground state, with core levels and field gradients, in VASP (162 atoms): 3,365 s on 16 vCPUs (AMD EPYC)."]}